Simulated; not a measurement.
{"formula": "AuSbO3", "space_group": "C2/m", "property": "point defect", "of": {"defect": "Cl on O's site", "site": ["O", "4i", 0.4458, 0, 0.6832]}, "method": {"name": "r²SCAN supercell at one k-point, searched from several starting structures in PBEsol, corrected for its size, and set against HSE06's band edges", "program": "VASP 6.6.1, with our DFT code for the band edges and the permittivity, and pydefect 0.10.1 for the correction", "known_error": "Twenty donors' levels were 0.15 eV from measured ones on average, but the seven deeper than 0.1 eV were 0.4 off and the worst 1.4; formation energies were 0.5 eV off for Schottky and Frenkel pairs, nearly all in halides, and a like calculation of neutral oxygen vacancies was 0.8 eV off; those tests had no host whose gap r²SCAN closes."}, "caution": "Some of these results are doubtful; see the notes after them.", "structure": {"cell": {"a": 5.394, "b": 9.218, "c": 6.471, "beta": 105.76}, "sites": [["Au", "4g", 0, 0.1813, 0], ["Sb", "4h", 0, 0.34, 0.5], ["O", "4i", 0.4458, 0, 0.6832], ["O", "8j", 0.1294, 0.1893, 0.329]], "relaxed_in": "r²SCAN", "starting_structure": "a calculated one from the Open Quantum Materials Database"}, "values": {"host_band_gap_eV": 0.52, "stable_charges": [0], "further_charges_may_be_stable": true, "transition_levels": [], "formation_energy_with_fermi_level_at_valence_band_top_eV": {"0": 2.96}, "formation_energy_with_fermi_level_in_mid_gap_eV": 2.96, "growth_for_these_energies": {"chemical_potentials_from_elements_at_0_K_eV": {"Cl": -1.2, "O": -0.24}, "in_equilibrium_with": ["the phases into which the crystal would decompose, in its place", "elemental Au", "Cl₂ gas at 1000 K and 1 bar", "solid Au₂O₃ from the Materials Project"]}, "unpaired_electrons": {"0": 1}}, "ground_state": {"method": "r²SCAN", "program": "our DFT code", "energy_above_hull_meV_per_atom": 40, "magnetic_order": "none"}, "notes_on_the_results": {"notes": ["The perfect crystal gains by a distortion that a defect or a carrier set off in another calculation, so it is probably unstable at 0 K, and these numbers are for the undistorted form.", "Charges from +1 to −1 were calculated, in a supercell of 60 atoms whose images lie 9.5 Å apart. There, at one mean-value k-point, away from Γ, VASP relaxed eleven defect structures with PBEsol, and then, with r²SCAN, the best at each charge that the defect held. A relaxation stops, often at its first step in the second functional, once it is predicted to gain under 4 meV more in the first or 8 meV in the second, and that gain is counted. One that runs out of steps may have up to 50 meV left. The size correction (after Kumagai and Oba) uses a static permittivity of 5.7 to 7.8 by axis, from our DFT code's perturbation theory with r²SCAN. That functional gives this crystal next to no gap, so the permittivity is a rough one, from a coarse k-mesh that avoids the points of high symmetry, and with the response to a field in HSE06. Of two sites it is on the one that is lowest at a charge of +1, by 0.89 eV in PBEsol. Its other charges were started only there, and on another site its levels may differ.", "Aligned by the mean electrostatic potential, HSE06's valence-band top lies 0.40 eV below r²SCAN's, and its conduction-band bottom 0.11 eV above r²SCAN's, whose gap is 0.01 eV with the supercell's settings. Since its bands meet or nearly do, r²SCAN's edges needn't be the same states as HSE06's, so whatever rests on them is rough. Spin–orbit coupling is left out, and may narrow that gap by up to a few tenths of an eV. Unless it is said below, a deep level stays put while those edges move, so its depth changes by that edge's shift.", "The defect is neutral at every Fermi level, with no level in the gap. At a charge of 0 the electron has a wide orbital made of the band's own states, so that electron's energy is counted from the conduction-band bottom, and moves with it from r²SCAN to HSE06.", "At a charge of 0, with one unpaired electron, it has 2 Sb at 2.56 Å and 3 O at 3.03 to 3.09 Å, where O had 2 Sb at 1.96 Å and 3 O at 2.59 to 2.89 Å, and lies 0.7 Å off the site.", "By these energies the crystal can't form from O₂ at 1000 K and 1 bar (−1.10 eV for O), so, of the growths that its competing phases allow, the one that needs the least of that gas is taken, whether or not it is the best. These energies put the crystal 40 meV per atom above its competing phases of other formulas, so it is taken as level with them, which narrows the chemical potentials' range or fixes them.", "With the Fermi level at the valence-band top, the formation energy is 4.06 eV at a charge of −1. By these runs that charge is never stable, and in a larger cell the defect may not keep it.", "In our runs such a defect very seldom keeps an odd electron at every Fermi level, so another stable charge and its level may well have been missed. Only the nearest neighbours are listed, so longer bonds may be left out.", "The remaining notes are on the crystal's structure and ground state.", "The ground state's bands, in r²SCAN, touch or overlap only slightly, and that functional can close a real gap."]}, "run_times": {"this_property": ["Our DFT code, r²SCAN single point, 2 runs (10 atoms): 5 s (63 k-points) and 9 s (245 k-points) on 4 vCPUs.", "Our DFT code, r²SCAN single point with band energies, 5 runs (10 atoms): from 8 s (180 k-points, bands at 27 k-points) to 2.7 min (180 k-points, bands at 1,373 k-points) on 4 vCPUs, summing to 3.4 min.", "Our DFT code, HSE06 single point with band energies, 2 runs (10 atoms, 100 k-points): 52 s (bands at 4 k-points) and 2.2 min (bands at 5 k-points) on 16 vCPUs.", "Our DFT code, r²SCAN DFPT permittivity and Born charges with their ground state (10 atoms, 48 k-points): 2.4 min on 4 vCPUs (AMD EPYC 9R45).", "Our DFT code, HSE06 DFPT permittivity and Born charges with their ground state (10 atoms, 48 k-points): 12 min on 16 vCPUs (AMD EPYC).", "Our DFT code, r²SCAN DFPT Γ-point phonons with their ground state (10 atoms, 48 k-points): 20 s on 16 vCPUs (AMD EPYC).", "pydefect, finite-size charge corrections, 10 runs: 2 to 3 s each on 4 vCPUs, summing to 22 s.", "Its runs, timed or not, include those on the perfect crystal, and any on an element, but not those behind its hull of competing phases."]}}